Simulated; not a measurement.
{"formula": "TlMnCl3", "space_group": "Pm-3m", "property": "relaxed structure and ground state", "method": {"name": "BEEF-vdW", "program": "VASP 6.6.1", "in_general": "The crystal is relaxed with density functional theory in VASP, a plane-wave PAW code, using BEEF-vdW, a nonlocal van der Waals functional that was trained on molecules, solids and surfaces, with spin. DFT starts from a learned potential's guess (PET-MAD or PET-OMat) where that lies near the starting structure, and from the starting structure too where the guess goes far. A few collinear magnetic orders are tried wherever a moment survives, and the relaxation keeps the starting symmetry unless such an order lowers it. All this is at 0 K, for perfectly ordered crystals, without zero-point energy, spin–orbit coupling or a Hubbard U. VASP gives the energies, forces and stresses, and our own optimiser moves the atoms and the cell, with the stress corrected for the finite cutoff.", "caveats": ["Spin–orbit coupling, which is left out, may narrow this gap. In our tests on 202 insulators with thallium, pooled over methods from PBE and r²SCAN to hybrids and G₀W₀, it took 0.15 eV off the gap in the median, and up to 1.0."]}, "values": {"volume_Å3_per_atom": 26.79, "density_g_per_cm3": 4.53, "formation_energy_eV_per_atom": -1.301, "band_gap_eV": 2.95, "least_direct_gap_eV": 2.95, "magnetic_order": "antiferromagnetic", "net_spin_moment_μB_per_formula_unit": 0.0, "largest_atomic_spin_moment_μB": 4.37}, "structure": {"cell": {"a": 5.116}, "sites": [["Tl", "1a", 0, 0, 0], ["Mn", "1b", 0.5, 0.5, 0.5], ["Cl", "3c", 0, 0.5, 0.5]], "relaxed_in": "BEEF-vdW", "starting_structure": "a calculated one from the Materials Project", "before_relaxation": {"space_group": "Pm-3m", "cell": {"a": 5.069}, "sites": [["Tl", "1a", 0, 0, 0], ["Mn", "1b", 0.5, 0.5, 0.5], ["Cl", "3c", 0, 0.5, 0.5]]}}, "notes_on_the_results": {"notes": ["Relaxed TlMnCl₃: space group Pm-3m, 5 atoms in the primitive cell, 26.79 Å³ per atom, 4.53 g/cm³", "Neighbours: Tl has 12 Cl at 3.62 Å [TlCl₁₂ cuboctahedron]. Mn has 6 Cl at 2.56 Å [MnCl₆ octahedron]. Cl has 2 Mn at 2.56 Å (180° apart) and 4 Tl at 3.62 Å.", "Formation energy: −1.301 eV per atom, from hcp Tl (space group P6_3/mmc), α-Mn (space group I-43m, taken as ferrimagnetic, unlike the real metal) and Cl₂ molecules.", "Magnetism: antiferromagnetic, with no net moment. Spins are opposed in all of the Mn–Mn pairs at 5.12 Å and in none at 7.24 Å. The spins form alternating (111) layers, 3.0 Å apart. The pairs that Cl bridges at over 140° are Mn–Cl–Mn at 5.12 Å (180°), all opposed. The moments within atomic spheres, whose radii are about 0.4 of each atom's shortest bond and so grow with it, are Mn ±4.37 μB.", "This is the lowest state found from four collinear starts. On the structure relaxed from parallel spins, rougher runs with fewer k-points give the states these energies in meV per Mn, by the share of Mn–Mn pairs that are opposed: this order (all at 5.14 Å), −69; 2/3 at 5.14 Å, −51; 1/3 at 5.14 Å, −28; parallel, 0. With each relaxed and with the full k-points, this state lies 71 meV per Mn below parallel spins.", "Band gap (BEEF-vdW): 2.95 eV, direct. That is in the zone of the magnetic cell, which is twice as large as the crystal's primitive cell and folds its bands. Spin–orbit coupling, which is left out, may narrow this gap. In our tests on 202 insulators with thallium, pooled over methods from PBE and r²SCAN to hybrids and G₀W₀, it took 0.15 eV off the gap in the median, and up to 1.0."]}, "run_times": {"this_calculation": ["The learned potential PET-OMat, first guess at the structure, which DFT may not use (5 atoms): 7 s on 4 vCPUs (AMD EPYC).", "VASP, BEEF-vdW single point, 5 runs (spin-polarised, light settings): from 24 s (5 atoms, 32 k-points) to 68 s (10 atoms, 16 k-points) on 16 vCPUs, summing to 3.6 min.", "The learned potential PET-OMat, finite-difference Hessian to precondition DFT's relaxation, 3 runs: from 10 s (5 atoms) to 10 s (10 atoms) on 4 vCPUs (AMD EPYC), summing to 30 s.", "VASP, BEEF-vdW relaxation, 3 runs (spin-polarised, 3 steps): from 69 s (5 atoms, 32 k-points) to 4.1 min (10 atoms, 4×4×4 k-mesh) on 16 vCPUs, summing to 6.6 min.", "VASP, BEEF-vdW single point with band energies (10 atoms, 4×4×4 k-mesh, bands at 23 k-points, spin-polarised): 3.2 min on 16 vCPUs (Intel Xeon).", "Together these used 3.6 vCPU-hours."]}}